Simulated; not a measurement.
{"step": "cyclo[CH(SiCl3)CHCHCHCH]* → (Cp)* + SiCl3*", "abbreviations": {"Cp": "cyclopentadienyl, C5H5"}, "face": "Mo₃Si(110)", "about": "Part of a network of reactions for the thermal atomic layer deposition of Mo3Si on itself. The slab was cut from the crystal at rev-vdW-DF2's lattice (a = 4.891 Å), and is 6.7 Å thick, with its lowest 44% of atoms held and Si outermost. In rev-vdW-DF2 it had the lowest surface energy of 15 endings of 5 low-index faces that aren't polar, each in its smallest cell, at chemical potentials midway between those of the film's equilibria with its two neighbouring solids. In rev-vdW-DF2's tests of this slab with Cl, CO and an adatom, a finer k-mesh than the energies' moved an energy of adsorption by up to 0.008 eV (0.5%), a wider cell (where the site was the same) by 0.005 eV (0.3%), and more held layers by 0.05 eV (3.1%), where the percentages are of those energies' mean size.", "method": "Plane-wave PAW DFT in our DFT code. rev-vdW-DF2 made the structures and vibrations, from starts that learned potentials proposed, and r²SCAN+rVV10, optB88-vdW and RPBE are single points on those structures. optB88-vdW is close kin to rev-vdW-DF2, so their agreement shows little, and RPBE has no dispersion, so it binds large fragments too weakly. A star marks what is adsorbed. Each fragment is alone in its cell on a clean face, where a film that grows is crowded and rough. Energies are electronic, with no zero-point energy unless they say so. The slab is Mo48Si24, with its lowest 32 atoms held, in a cell of 1.35 nm² by 25 Å, with a dipole correction. Its k-mesh is 2×2 shifted for structures and 3×3 shifted for energies, which are extrapolated from a Gaussian smearing of 0.2 eV. Each energy had a search for lower electronic states. rev-vdW-DF2's also tested for a magnet, and the other methods have spin only where it found one. Wavenumbers are with the slab held still, so by the reduced mass the stretch of a bond to one of its atoms is too low, by up to about half where that atom is much the lighter. Reactants and products are each at their lowest found, and apart, from runs that aren't among those timed here. For a metal complex that any cycle doses, a whole silane, H2, O2, O3 and N2O, that is only among the forms in which it lands from the gas. Free molecules and solids were relaxed in rev-vdW-DF2 too, in cells and meshes of their own, and each method has one cutoff for them and the slab. Atoms count as bonded within 1.22 times the sum of their covalent radii plus 0.1 Å, and hollows of different stacking aren't told apart.", "search": "The learned potential PET-MAD began 36 scans and 80 guesses with the bonds half made, and refined the lowest. Another learned potential climbed from 32 copies of the lowest tops. DFT tried 4 of the lowest paths, and a lower one may exist. Moves between sites and conformers are taken to be faster than the step. One calculator jumped between all these structures, which is the likely cause of any warning on its trajectory's energy.", "known_errors": ["Against 15 barriers of small molecules on Ru, Rh, Ir and NiAl, derived from measurements (three are those of functionals that match molecular beams, one of them RPBE), the mean absolute error was 0.41 eV (46% of the mean size) in rev-vdW-DF2, 0.50 (55%) in r²SCAN+rVV10, 0.35 (39%) in optB88-vdW and 0.16 (18%) in RPBE. On average rev-vdW-DF2 put the 7 from the gas 0.56 eV (77%) too low, the 5 splittings on the surface 0.29 eV (31%) too low and the 3 recombinations 0.28 eV (22%) too high. In rev-vdW-DF2, 29 differences between them of over 0.2 eV (0.87 on average) were 58% off, and 86% had the right sign. So rev-vdW-DF2 missed our pass mark (0.2 eV and 25%, with differences under 50% off and 85% right in sign). RPBE met it. Trends between faces are barely tested. No measured case had a halogen, a precursor or a large ligand, or was on Mo or a silicide.", "A random 162 steps were searched again on PET-MAD alone, about three times as hard and from another seed. In rev-vdW-DF2 its top was over 0.1 eV lower (about 14% of a typical barrier) in 24, and that much higher in 11. Only 10 of the lower ones were converged saddles that lead to the products, and those were at most 0.5 eV lower.", "As a test of the program alone, VASP made r²SCAN+rVV10 single points on the same structures for 1099 steps of smaller fragments without spin. Its barriers differed from our DFT code's by a mean 0.004 eV (0.6% of their mean size), and by at most 0.03."], "outcome": "The top is a saddle that was converged on DFT's forces, with a negative curvature along its mode. DFT relaxations from its two sides gave the structures before and after it. Those could stop at 0.05 eV/Å, so either may be a shelf and no true minimum.", "top_above_the_reactants_eV": {"rev-vdW-DF2": 0.46, "r²SCAN+rVV10": 0.6, "optB88-vdW": 0.5, "RPBE": 0.91, "range": "0.45 eV, 73% of their mean size (0.14 eV without RPBE)"}, "top_above_the_free_molecule_eV": {"rev-vdW-DF2": -0.37, "r²SCAN+rVV10": -0.22, "optB88-vdW": -0.39, "RPBE": 1.36, "range": "1.75 eV, 299% of their mean size (0.17 eV without RPBE)", "signs": "differ, but only by RPBE's"}, "reaction_energy_eV": {"rev-vdW-DF2": -1.17, "r²SCAN+rVV10": -1.1, "optB88-vdW": -1.12, "RPBE": -0.92, "range": "0.25 eV, 23% of their mean size (0.07 eV without RPBE)", "signs": "agree"}, "rates": {"about": "By transition-state theory, at kT/h over the highest in free energy of the top and the two sides, with no tunnelling, diffusion or count of equivalent paths. Where two fragments meet, a constant is per site, and is to be multiplied by both coverages. The adsorbate's atoms vibrate harmonically on a rigid slab, with imaginary modes and those under 50 cm⁻¹ raised to that, which understates the entropy of what is loosely bound.", "°C": [200, 300, 400], "forward": {"rev-vdW-DF2_zero_point_change_to_the_top_eV": -0.05, "rev-vdW-DF2_prefactor_over_the_top_at_300_°C_per_s": "4.1e+12", "log10_rate_constant_per_s": {"rev-vdW-DF2": [8.3, 9.1, 9.7], "r²SCAN+rVV10": [6.7, 7.8, 8.6], "optB88-vdW": [7.8, 8.7, 9.3], "RPBE": [3.5, 5.1, 6.3], "range": [4.8, 4.0, 3.4], "range_without_RPBE": [1.6, 1.3, 1.1]}}, "backward": {"rev-vdW-DF2_zero_point_change_to_the_top_eV": -0.05, "rev-vdW-DF2_prefactor_over_the_top_at_300_°C_per_s": "1.2e+12", "log10_rate_constant_per_s": {"rev-vdW-DF2": [-4.8, -1.8, 0.2], "r²SCAN+rVV10": [-5.6, -2.5, -0.3], "optB88-vdW": [-4.7, -1.8, 0.3], "RPBE": [-6.9, -3.6, -1.3], "range": [2.2, 1.8, 1.6], "range_without_RPBE": [0.9, 0.7, 0.6]}}, "from_the_gas": {"about": "Of an ideal gas that is trapped at every collision, and then either leaves or takes this step, on 15 sites a nm².", "collisions_per_site_and_s_at_10_Pa": [5700.0, 5200.0, 4800.0], "log10_chance_per_collision": {"rev-vdW-DF2": [-1.8, -2.4, -2.8], "r²SCAN+rVV10": [-3.4, -3.7, -3.9], "optB88-vdW": [-1.6, -2.2, -2.6], "RPBE": [-20.3, -17.6, -15.8], "range": [18.7, 15.4, 13.2], "range_without_RPBE": [1.8, 1.5, 1.3]}}}, "in_rev-vdW-DF2": {"apart": {"cyclo[CH(SiCl3)CHCHCHCH]*": "C to 1 Si; C to 1 Mo", "(Cp)*": "C to 1 Mo; C to 1 Si", "SiCl3*": "Si to 1 Mo; Cl to 1 Mo"}, "along_the_path": {"before": {"eV_against_the_top_on_the_structures_mesh": -0.27, "parting_Si2–C5_Å": 1.89, "bonded": "Cl to 1 Mo; C to 1 Si; C to 1 Mo"}, "top": {"eV_against_the_top_on_the_structures_mesh": 0.0, "parting_Si2–C5_Å": 2.3, "bonded": "Si to 1 Si; Cl to 1 Mo; C to 1 Si; C to 1 Mo"}, "after": {"eV_against_the_top_on_the_structures_mesh": -0.81, "parting_Si2–C5_Å": 3.6, "bonded": "Si to 1 Si; Cl to 1 Mo; C to 1 Si"}}, "at_the_top": {"bonds_to_the_slab_Å": {"Si2–Si(s)": [2.52], "Cl3–Mo(s)": [2.63], "C11–Si(s)": [1.97], "C13–Mo(s)": [2.41]}, "own_bonds_Å": {"Cl1–Si2": 2.14, "Si2–Cl3": 2.2, "Si2–Cl4": 2.19, "Si2–C5": 2.3, "C5–C7": 1.45, "C7–C9": 1.36, "C9–C11": 1.48, "C5–C13": 1.45, "C11–C13": 1.52}, "bader_charge_e": -1.07, "bader_charges_e": {"Cl1": -0.71, "Si2": 1.79, "Cl3": -0.69, "Cl4": -0.71, "C5": -0.19, "C7": -0.03, "C9": -0.04, "C11": -0.54, "C13": -0.2}, "work_function_eV": {"clean": 4.7, "with_it": 4.91}, "d_band_centre_of_the_bonded_atoms_when_clean_eV": -0.28, "largest_move_of_a_slab_atom_Å": 0.14, "wavenumbers_cm-1": "195i 42 50 61 84 98 119 139 141 161 196 209 233 266 289 305 383 441 555 596 702 732 753 797 864 899 907 938 981 1019 1044 1091 1167 1227 1279 1347 1490 2920 3012 3027 3097 3119", "structure_Å": "Cl1 0.00 0.00 4.63; Si2 0.00 -0.22 2.50; Cl3 -2.00 0.59 2.10; Cl4 1.43 1.43 2.31; C5 -0.60 -2.42 2.86; H6 -1.27 -1.91 3.57; C7 0.62 -3.05 3.33; H8 1.30 -2.61 4.06; C9 0.77 -4.27 2.75; H10 1.61 -4.95 2.90; C11 -0.37 -4.56 1.86; H12 -0.97 -5.46 2.11; C13 -1.20 -3.29 1.87; H14 -2.29 -3.40 1.91; Si(s) 0.23 -0.82 0.07; Mo(s) -2.18 0.14 -0.48; Si(s) 0.27 -4.96 0.04; Mo(s) -1.37 -2.94 -0.51"}}, "notes": ["cyclo[CH(SiCl3)CHCHCHCH]* is taken as it lands from the gas, with no full bond from its Si to the slab. A form with one may be much lower, and may be the one in which it lands on another face.", "In RPBE the reactant lies above the free molecule at this structure, so that method's rates here mean little."], "run_times": ["a search for a fragment's poses with the learned potential PET-MAD (86 atoms): 734 s on 16 vCPUs (AMD EPYC).", "a search for a step's saddles with the learned potential PET-MAD (86 atoms): 3,709 s on 16 vCPUs (AMD EPYC).", "rev-vdW-DF2 search for a saddle and its ends in our DFT code, with the learned potential PET-MAD choosing the steps, 2 runs (86 atoms): 1,161 to 12,520 s each on 16 vCPUs (Intel Xeon).", "rev-vdW-DF2 relaxation of a slab in our DFT code (72 atoms): 31 s on 16 vCPUs (AMD EPYC).", "rev-vdW-DF2 single point on a slab in our DFT code, with a search for lower electronic states, 3 runs (72 to 86 atoms): 15 to 526 s each on 16 vCPUs (AMD EPYC, Intel Xeon).", "r²SCAN+rVV10 single point on a slab in our DFT code, with a search for lower electronic states, 2 runs (72 to 86 atoms): 108 to 142 s each on 16 vCPUs (AMD EPYC).", "optB88-vdW single point on a slab in our DFT code, with a search for lower electronic states, 2 runs (72 to 86 atoms): 43 to 84 s each on 16 vCPUs (AMD EPYC).", "RPBE single point on a slab in our DFT code, with a search for lower electronic states, 2 runs (72 to 86 atoms): 35 to 102 s each on 16 vCPUs (AMD EPYC, Intel Xeon).", "searches for saddles and their ends with a learned potential, and not DFT (86 atoms): 32 s on one shared H100.", "rev-vdW-DF2 force constants of an adsorbate by finite differences in our DFT code, 3 runs (86 atoms): 372 to 573 s each on 16 vCPUs (AMD EPYC)."]}